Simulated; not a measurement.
{"formula": "Ti4Cr2Ge5", "space_group": "Ibam", "property": "Bader charges", "method": {"name": "r²SCAN, with Bader's analysis of the density", "program": "our DFT code", "known_error": "In our tests on over 100 crystals, our DFT code's and VASP's mean charges of an element differed by 0.01 e in the median, and by about 0.3 e at most, in perchlorates, where our DFT code's match a calculation with all the electrons."}, "notes": ["Sites are numbered by element in the order of the structure's list, and are given only where an element's atoms differ by 0.05 e or more.", "A Bader charge is not an oxidation state: in a salt it's usually smaller, and in an alloy it also counts how the atoms share the space.", "Our own script averages the atoms' charges, and gives any maximum of the density on a bond between two like atoms of a non-metal or metalloid to those atoms.", "Electrons between the atoms, as in an electride, count as an atom's unless the density has a maximum there.", "The remaining notes are on the crystal's structure and ground state.", "r²SCAN can give a metal moments that are too large, or that the real one lacks, and can choose the wrong order."], "values": {"mean_charges_e": {"Ti": 1.23, "Cr": 0.53, "Ge": -1.2}, "charges_of_unlike_sites_e": {"Ge1": -1.34, "Ge2": -1.07, "Ge3": -1.26}, "mean_basin_volumes_Å3": {"Ti": 11.0, "Cr": 11.7, "Ge": 19.9}}, "structure": {"cell": {"a": 7.903, "b": 16.605, "c": 5.074}, "sites": [["Ti", "8j", 0.108, 0.1421, 0], ["Ti", "8j", 0.2406, 0.4368, 0], ["Cr", "8g", 0, 0.3076, 0.25], ["Ge", "4a", 0, 0, 0.25], ["Ge", "8j", 0.0956, 0.5706, 0], ["Ge", "8j", 0.2003, 0.7869, 0]], "relaxed_in": "r²SCAN", "starting_structure": "a calculated one from the Materials Project"}, "ground_state": {"method": "r²SCAN", "program": "our DFT code", "energy_above_hull_meV_per_atom": 0, "magnetic_order": "antiferromagnetic"}, "run_times": {"this_property": ["Our DFT code, r²SCAN single point with Bader charges (44 atoms, 240 k-points, spin-polarised): 7.4 min on 16 vCPUs (AMD EPYC)."]}}